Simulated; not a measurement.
{"formula": "Sr8As5P", "space_group": "I-4", "property": "electric field gradients and quadrupole couplings", "method": {"name": "r²SCAN+rVV10", "program": "dft", "known_error": "In our tests on 74 crystals, 83 quadrupole couplings of various elements lay typically 10% from the measured ones, and within 25% four times in five, though small ones can be far off."}, "notes": ["The gradients are for atoms at rest. Vzz is the tensor's principal value of largest size. A coupling is the size of eQVzz/h, for the isotope's tabulated quadrupole moment Q (Stone, IAEA, INDC(NDS)-0833, 2021). A site's number counts its element's sites in the structure's order."], "caution": "Some of these results are doubtful; see the notes after them.", "structure": {"cell": {"a": 9.372, "c": 9.395}, "sites": [["Sr", "8g", 0.069, 0.1838, 0.3043], ["Sr", "8g", 0.0705, 0.3218, 0.9471], ["As", "2a", 0, 0, 0], ["As", "8g", 0.1245, 0.2505, 0.6257], ["P", "2c", 0, 0.5, 0.25]], "relaxed_in": "r²SCAN+rVV10", "starting_structure": "a calculated one from the Alexandria database"}, "values": {"sites": {"Sr1": {"Vzz_1e21_V_per_m2": -2.4, "asymmetry": 0.38, "isotope": "87Sr", "quadrupole_coupling_size_MHz": 17.7, "highest_NQR_line_MHz": 2.92}, "Sr2": {"Vzz_1e21_V_per_m2": -2.68, "asymmetry": 0.03, "isotope": "87Sr", "quadrupole_coupling_size_MHz": 19.8, "highest_NQR_line_MHz": 3.3}, "As1": {"Vzz_1e21_V_per_m2": 3.64, "asymmetry": 0.0, "Vzz_axis": "along c", "isotope": "75As", "quadrupole_coupling_size_MHz": 27.4, "highest_NQR_line_MHz": 13.7}, "As2": {"Vzz_1e21_V_per_m2": 3.95, "asymmetry": 0.43, "Vzz_axis": "at 72° to its shortest bond (to Sr)", "isotope": "75As", "quadrupole_coupling_size_MHz": 29.7, "highest_NQR_line_MHz": 15.3}, "P": {"Vzz_1e21_V_per_m2": 1.87, "asymmetry": 0.0}}}, "ground_state": {"method": "r²SCAN+rVV10", "program": "dft", "energy_above_hull_meV_per_atom": 49, "magnetic_order": "none"}, "notes_on_the_results": {"notes": ["By Löwdin's projections, As1's p orbital along the axis of Vzz holds 1.30 electrons, and the two across it 1.32 each on average; As2's p orbital along the axis of Vzz holds 1.29 electrons, and the two across it 1.33 each on average. These counts move charge from anions to cations, so they compare only between sites with like neighbours, and to about 0.03 electron. In our tests an imbalance of under 0.2 electron followed the gradient poorly.", "At Sr1, Sr2 and P, a coarser mesh of k-points may change the gradient by up to a quarter, or by 0.04 × 10²¹ V/m² where it is small.", "The remaining notes are on the crystal's structure and ground state.", "The ground state's Fermi level lies about 0.5 eV below a gap of about 1.9 eV, with 2 holes between them for every 14 atoms."]}, "run_times": {"this_property": ["r²SCAN+rVV10 single point with electric field gradients, 2 runs (14 atoms): 22 s (6×6×6 k-mesh) and 34 s (500 k-points) on 16 vCPUs (AMD EPYC).", "r²SCAN+rVV10 single point (14 atoms, 6×6×6 k-mesh): 27 s on 16 vCPUs (AMD EPYC).", "Together these used 22 vCPU-minutes."]}}